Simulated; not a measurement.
{"formula": "Sr2Be2SnO6", "space_group": "R-3m", "property": "electric field gradients and quadrupole couplings", "method": {"name": "r²SCAN", "program": "dft", "known_error": "In our tests on 74 crystals, 83 quadrupole couplings of various elements lay typically 10% from the measured ones, and within 25% four times in five, though small ones can be far off."}, "notes": ["The gradients are for atoms at rest. Vzz is the tensor's principal value of largest size. A coupling is the size of eQVzz/h, for the isotope's tabulated quadrupole moment Q (Stone, IAEA, INDC(NDS)-0833, 2021).", "Spin–orbit coupling is left out, which can move the gradients at and beside Sn. In our tests it moved some heavy elements' by next to nothing, and Bi's in Bi₂Se₃ by over half.", "The remaining notes are on the crystal's structure and ground state.", "The gap in r²SCAN is typically 20 to 30% too narrow, by our tests."], "values": {"sites": {"Sr": {"Vzz_1e21_V_per_m2": 5.92, "asymmetry": 0.0, "isotope": "87Sr", "quadrupole_coupling_size_MHz": 43.7, "highest_NQR_line_MHz": 7.28}, "Be": {"Vzz_1e21_V_per_m2": 1.32, "asymmetry": 0.0, "isotope": "9Be", "quadrupole_coupling_size_MHz": 1.68, "highest_NQR_line_MHz": 0.842}, "Sn": {"Vzz_1e21_V_per_m2": -3.18, "asymmetry": 0.0}, "O": {"Vzz_1e21_V_per_m2": 5.22, "asymmetry": 0.56, "Vzz_axis": "at 48° to its shortest bond (to Be)", "isotope": "17O", "quadrupole_coupling_size_MHz": 3.23, "highest_NQR_line_MHz": 0.919}}}, "structure": {"cell": {"a": 5.394, "c": 15.979}, "sites": [["Sr", "6c", 0, 0, 0.2167], ["Be", "6c", 0, 0, 0.4144], ["Sn", "3a", 0, 0, 0], ["O", "18h", 0.1637, 0.8363, 0.5851]], "relaxed_in": "r²SCAN", "starting_structure": "a calculated one from the Alexandria database"}, "ground_state": {"method": "r²SCAN", "program": "dft", "energy_above_hull_meV_per_atom": 65, "magnetic_order": "none"}, "notes_on_the_results": {"notes": ["By Löwdin's projections, O's p orbital along the axis of Vzz holds 1.60 electrons, and the two across it 1.73 each on average. These counts move charge from anions to cations, so they compare only between sites with like neighbours, and to about 0.03 electron. In our tests an imbalance of under 0.2 electron followed the gradient poorly."]}, "run_times": {"this_property": ["r²SCAN single point with electric field gradients (11 atoms, 320 k-points): 4 s on 4 vCPUs (AMD EPYC).", "r²SCAN single point (11 atoms, 320 k-points): 5 s on 4 vCPUs (AMD EPYC).", "Together these used 36 vCPU-seconds."]}}